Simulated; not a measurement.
{"formula": "MnFeCo2Ga4", "space_group": "C2/m", "property": "electric field gradients and quadrupole couplings", "method": {"name": "r²SCAN", "program": "dft", "known_error": "In our tests on 74 crystals, none a known magnet or with a U, 83 quadrupole couplings lay typically 10% from the measured ones, but small ones can be far off, and in four salts with nearly degenerate d orbitals Fe's Mössbauer splittings were mostly 1.6 to 3 times too large."}, "notes": ["The gradients are for atoms at rest. Vzz is the tensor's principal value of largest size. A coupling is the size of eQVzz/h, for the isotope's tabulated quadrupole moment Q (Stone, IAEA, INDC(NDS)-0833, 2021). A site's number counts its element's sites in the structure's order.", "The gradients are those of the magnetic state, whose order, uneven filling of the orbitals or slight distortion can give a site a gradient or an asymmetry that the structure's symmetry forbids. Where it makes a site's atoms differ, the largest is given. An NQR line leaves out the hyperfine field of that order, which would split it.", "The remaining notes are on the crystal's structure and ground state.", "r²SCAN puts the magnetic metals Cr, Fe and Co too low in energy beside many of their compounds, so one that has been made can seem unstable, most of all where that element is among its competing phases.", "r²SCAN can give a metal moments that are too large, or that the real one lacks, and can choose the wrong order."], "caution": "Some of these results are doubtful; see the notes after them.", "structure": {"cell": {"a": 8.17, "b": 3.759, "c": 7.507, "beta": 117.43}, "sites": [["Mn", "2a", 0, 0, 0], ["Fe", "2c", 0, 0, 0.5], ["Co", "4i", 0.4954, 0, 0.2548], ["Ga", "4i", 0.248, 0, 0.3763], ["Ga", "4i", 0.2515, 0, 0.8733]], "relaxed_in": "r²SCAN", "starting_structure": "a calculated one from the Alexandria database"}, "values": {"sites": {"Mn": {"Vzz_1e21_V_per_m2": 4.59, "asymmetry": 0.07, "isotope": "55Mn", "quadrupole_coupling_size_MHz": 36.6, "highest_NQR_line_MHz": 11.0}, "Fe": {"Vzz_1e21_V_per_m2": -0.38, "asymmetry": 0.29}, "Co": {"Vzz_1e21_V_per_m2": 7.45, "asymmetry": 0.04, "isotope": "59Co", "quadrupole_coupling_size_MHz": 75.6, "highest_NQR_line_MHz": 16.2}, "Ga1": {"Vzz_1e21_V_per_m2": -3.76, "asymmetry": 0.29, "Vzz_axis": "at 42° to its shortest bond (to Co)", "isotope": "69Ga", "quadrupole_coupling_size_MHz": 15.6, "highest_NQR_line_MHz": 7.89}, "Ga2": {"Vzz_1e21_V_per_m2": -3.23, "asymmetry": 0.29, "Vzz_axis": "at 46° to its shortest bond (to Co)", "isotope": "69Ga", "quadrupole_coupling_size_MHz": 13.4, "highest_NQR_line_MHz": 6.77}}}, "ground_state": {"method": "r²SCAN", "program": "dft", "energy_above_hull_meV_per_atom": 92, "magnetic_order": "antiferromagnetic"}, "notes_on_the_results": {"notes": ["By Löwdin's projections, Ga1's p orbital along the axis of Vzz holds 0.98 electrons, and the two across it 0.80 each on average; Ga2's p orbital along the axis of Vzz holds 0.96 electrons, and the two across it 0.80 each on average. These counts move charge from anions to cations, so they compare only between sites with like neighbours, and to about 0.03 electron. In our tests an imbalance of under 0.2 electron followed the gradient poorly.", "At Mn, Fe and Co, a coarser mesh of k-points may change the gradient by up to a quarter, or by 0.04 × 10²¹ V/m² where it is small.", "The remaining notes are on the crystal's structure and ground state.", "The crystal's relaxation began in space group R-3m with 8 atoms in the primitive cell, and didn't keep that symmetry.", "Against the structure on which the magnetic orders were first compared, the lowest one's relaxation strains the crystal by up to 18.5% and shifts atoms by up to 0.06 Å."]}, "run_times": {"this_property": ["r²SCAN single point with electric field gradients, 2 runs (16 atoms, spin-polarised): 90 s (420 k-points) and 3.2 min (980 k-points) on 16 vCPUs (Intel Xeon).", "r²SCAN single point (16 atoms, 420 k-points, spin-polarised): 1.8 min on 16 vCPUs (Intel Xeon).", "Together these used 1.7 vCPU-hours."]}}